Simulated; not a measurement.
{"formula": "BaLaCuTe3", "space_group": "Pnma", "property": "electronic permittivity and Born charges", "method": {"name": "HSE06 perturbation theory, with the ions held, on the structure from r²SCAN+rVV10", "program": "dft", "known_error": "In our tests of HSE06 on 19 crystals without moments, the electronic permittivity was typically 2% from the measured one, and at worst 35% too low."}, "notes": ["The indices and the reflectance, at normal incidence, hold well below the gap and above the vibrations, and the polarisability is by Clausius and Mossotti's relation. A single permittivity is a mean over directions, and the single index and the reflectance follow from the mean electronic permittivity. The principal indices are listed lowest first, and the birefringence is their spread.", "Tensors have x along a and y in the plane of a and b, and a Born tensor is that of the atom at its site's listed position, with a row for each direction of the field. An element's sites are numbered in the structure's order.", "The structure's stability wasn't tested in HSE06.", "The values leave out spin–orbit coupling.", "The remaining notes are on the crystal's structure and ground state.", "r²SCAN+rVV10 puts Cu's and Ag's filled d levels too high, so such a compound's gap is typically 0.6 to 1.1 eV too narrow, and can close.", "With spin–orbit coupling a gap in r²SCAN+rVV10 is usually too narrow, so it needn't be nearer the real one than the gap without."], "caution": "Some of these results are doubtful; see the notes after them.", "values": {"electronic_permittivity": 7.32, "refractive_index": 2.71, "principal_refractive_indices": [2.604, 2.755, 2.757], "birefringence": 0.153, "reflectance_below_the_gap": 0.212, "electronic_polarisability_Å3_per_formula_unit": 32.2, "electronic_permittivity_tensor": [[7.6, 0, 0], [0, 7.59, 0], [0, 0, 6.78]], "born_charges_e": [{"site": "Ba", "mean": 2.91, "tensor": [[2.54, 0, -0.02], [0, 2.72, 0], [-0.16, 0, 3.45]]}, {"site": "La", "mean": 3.94, "tensor": [[4.83, 0, -0.6], [0, 4.43, 0], [-0.38, 0, 2.55]]}, {"site": "Cu", "mean": 0.6, "tensor": [[0.54, 0, 0.04], [0, 0.77, 0], [0.04, 0, 0.49]]}, {"site": "Te1", "mean": -2.42, "tensor": [[-2.17, 0, -0.67], [0, -2.94, 0], [-0.47, 0, -2.15]]}, {"site": "Te2", "mean": -2.5, "tensor": [[-3.34, 0, 0.05], [0, -2.12, 0], [0.1, 0, -2.02]]}, {"site": "Te3", "mean": -2.53, "tensor": [[-2.4, 0, 0.42], [0, -2.85, 0], [0.17, 0, -2.33]]}]}, "structure": {"cell": {"a": 11.927, "b": 4.52, "c": 14.762}, "sites": [["Ba", "4c", 0.2247, 0.25, 0.0031], ["La", "4c", 0.4854, 0.25, 0.7601], ["Cu", "4c", 0.2602, 0.25, 0.2835], ["Te", "4c", 0.0912, 0.25, 0.3987], ["Te", "4c", 0.2402, 0.25, 0.6806], ["Te", "4c", 0.4447, 0.25, 0.3844]], "relaxed_in": "r²SCAN+rVV10", "starting_structure": "a measured one from the Crystallography Open Database"}, "ground_state": {"method": "r²SCAN+rVV10", "program": "dft", "energy_above_hull_meV_per_atom": 0, "magnetic_order": "none"}, "notes_on_the_results": {"notes": ["Those differ slightly, which adds to the error of any difference between the runs, and can by itself fail a check.", "The field's k-mesh was a little too coarse. So HSE06's response is corrected by two thirds of the change that r²SCAN shows from that mesh to a converged one, since HSE06's electronic permittivity changed by about that share in our tests. Uncorrected, the mean electronic permittivity is 7.14.", "Where the gap without exact exchange is narrow or closed, as it is here, HSE06's electronic permittivity can be far off.", "The remaining notes are on the crystal's structure and ground state.", "The ground state's band edges weren't searched for again with spin–orbit coupling, so its gap with that may be too wide."]}, "run_times": {"this_property": ["HSE06 single point (24 atoms, 12 k-points): 50 s on 16 vCPUs (AMD EPYC).", "HSE06 DFPT permittivity and Born charges with their ground state (24 atoms, 12 k-points): 76 min on 32 vCPUs (AMD EPYC).", "r²SCAN DFPT permittivity and Born charges with their ground state (24 atoms, 12 k-points): 9.1 min on 16 vCPUs (AMD EPYC).", "r²SCAN DFPT permittivity and Born charges with their ground state (24 atoms, 40 k-points, further k-points of its own for the field's response): 3.2 min on 16 vCPUs (AMD EPYC).", "Together these used 44 vCPU-hours."]}}